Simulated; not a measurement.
{"title": "On bare α-Fe₂O₃(01-12), SiCl₄ converts the oxide: one Fe atom leaves with Cl ligands, and the rest of the reagent stays", "sort": "conversion", "process": "A model of a step in thermal atomic layer etching. Materials and reagents are varied systematically, so this pair needn't be a known or workable etch.", "surface": "bare α-Fe₂O₃(01-12). The reacting atom is one of the top Fe atoms, chosen for its low coordination. It starts with 5 O as neighbours.", "notation": "Each energy is that of its equation's right side less the left, so it's negative where energy is released. What isn't in square brackets is a gas.", "series": [{"series": "On oxides, SiCl₄ converts the oxide: a metal atom leaves with Cl ligands, and the rest of the reagent stays", "what_changes": "the surface", "here": "bare α-Fe₂O₃(01-12)"}, {"series": "On bare α-Fe₂O₃(01-12), a reagent converts the oxide: one Fe atom leaves with Cl ligands, and the rest of the reagent stays", "what_changes": "the reagent", "here": "SiCl₄"}, {"series": "On bare α-Fe₂O₃(01-12), MCl₄ converts the oxide: one Fe atom leaves with Cl ligands, and the rest of the reagent stays", "what_changes": "the central atom M", "here": "Si"}], "method": {"slab": "The slab was cut from the crystal, at r²SCAN+rVV10's lattice, as a stoichiometric and nonpolar one whose ending the learned potential PET-MAD chose. Both its sides were relaxed in r²SCAN+rVV10 before its lowest atoms were held. Its ions start in high spin, in an antiferromagnetic order. The searches for lower electronic states keep that order, and no Hubbard U is used. For this record DFT relaxed all but the 50 held atoms of the slab's 150 (Fe₆₀O₉₀), in a periodic cell of 11.36 by 11.91 Å at 86° (1.35 nm²) that is 30 Å high.", "dft": "Plane-wave PAW DFT in our DFT code, with a cutoff of 570 eV (around which the plane waves fade out), the Γ point alone, Gaussian smearing of 0.02 eV and a dipole correction. Each gas is one molecule in a box, at the same cutoff. Structures were converged on r²SCAN+rVV10's own forces, to 0.03 eV/Å unless a doubt says otherwise, by our optimiser, in which a learned potential only chooses the next point. Each energy is then a single point with a search for lower electronic states, magnetic ones included. The values in HSE06-D3(BJ), rev-vdW-DF2, RPBE and ωB97M-V are such single points on r²SCAN+rVV10's structures, and not those methods' own minima or saddles. RPBE has no dispersion term, so can put a state that dispersion binds, as it does a large adsorbed molecule, far too high.", "search": "Each changed surface was searched with the potential PET-MAD-S 1.6, learned from r²SCAN without spin, with D3(BJ) added, in 576 relaxations from random starts, short hot dynamics, ligands placed anew and hops of anions. That potential was shown Ga in place of Fe. The lowest forms were then annealed and ranked again by a second learned potential, for further starts. Only forms in which every ligand is whole and bonded to some metal atom or the new centre, and no other metal atom has moved by over 1.6 Å, were counted. Those counts include a deeper search, from new starts and with more moves of anions, for the surface with 1 Si in place of its Fe atom, and 1 Cl adsorbed. Molecules' shapes and spins were searched with the learned potential OrbMol-v2. DFT relaxed the lowest one or few of each, and its own lowest is given. A lower form may exist."}, "known_errors": ["This sort of step hasn't been checked against measurements on surfaces.", "A search with twice the effort and another seed led DFT to a form of one of the changed surfaces over 0.1 eV lower in 11 of 46 repeated cases (by up to 1.33 eV). Those repeats were made without any deeper search. On halides, slabs with 1.5 to 2.1 times the atoms changed 12 cases' energies by 0.076 eV on average (2.1% of their mean size), and by at most 0.22. VASP, on the same structures and where it found the same total moments, changed 26 cases' energies by 0.035 eV on average (1.3% of their mean size), and by at most 0.18. A finer k-mesh changed 24 cases' energies by 0.007 eV on average (0.2% of their mean size), and by at most 0.08.", "With two or more ligands on the atom, one search alone can miss a far lower form. ", "Molecules and crystals passed our check of the changes between like cases, against measured or tabulated enthalpies, which include the vibrations that these energies lack. r²SCAN+rVV10's mean errors, with their shares of the enthalpies' mean size, were 0.17 eV (5%) for 19 sublimations of halides, 0.10 eV (9%) for 13 gaseous dimers and adducts, 0.31 eV (33%) for 9 gas reactions that each exchange two to four F for Cl (half of it from InF₃ alone) and 0.33 eV (35%) for 4 reactions that form gaseous acetylacetonates. In the first two groups its values mostly lie above the enthalpies. On r²SCAN+rVV10's structures the four shares were 4, 8, 50 and 52% in HSE06-D3(BJ); 11, 10, 39 and 46% in rev-vdW-DF2; 43, 42, 41 and 53% in RPBE; 4, 5, 35 and 24% in ωB97M-V.", "Energies are electronic ones, extrapolated to no smearing, with no zero-point, thermal or entropy terms and no spin–orbit coupling. They hold for this slab and coverage, and the slab's size wasn't varied for this case.", "These are differences between minima. No barrier was calculated, nor any decomposition of the ligands, and each gas is the one written molecule, though some would condense or form larger ones.", "A conversion counts from the free reagent and the bare surface, so it includes the binding of all that stays. The merely adsorbed reagent may lie far lower, so a negative value doesn't show that the oxide is etched."], "values": [{"quantity": "energy of the conversion", "definition": "[the starting surface] + SiCl₄ → [the surface with 1 Si in place of its Fe atom, and 1 Cl adsorbed] + FeCl₃", "eV": {"r²SCAN+rVV10": -0.66, "HSE06-D3(BJ)": -1.21, "rev-vdW-DF2": -0.25, "RPBE": -0.43, "ωB97M-V": -1.0}, "agreement": "The 4 methods with dispersion agree on the sign, and span 0.96 eV, or 145% of r²SCAN+rVV10's value. RPBE, without dispersion, has the same sign as r²SCAN+rVV10."}], "notes": ["In the search for the surface with 1 Si in place of its Fe atom, and 1 Cl adsorbed, the learned potential met a form 0.47 eV below its own lowest, in which the surface rebuilt itself, and which DFT didn't calculate. That form was passed over, so the state may be metastable.", "HSE06-D3(BJ)'s values are less sure, since the program warned of the starting surface and the surface with 1 Si in place of its Fe atom, and 1 Cl adsorbed (dispersion reference change).", "D3's coefficients for Fe switch near these structures, by a step of about 0.14 eV for each such atom, so HSE06-D3(BJ)'s values, and any that build on them, are less sure."], "states": {"about": "All of these are r²SCAN+rVV10's, unless a key names another method. An atom's number is its place in the cell, and a bonded neighbour is any atom within about 1.3 times the sum of the covalent radii. Atoms' moments are Hirshfeld's. A slab's gap and edges are those of the whole thin slab at its k-points, surface states and underside included, so they aren't the material's own. Where a molecule has no bound empty level, its LUMO is a state of its box. The dipole is the whole cell's, and is positive where its positive end is on top. Numbers differ from state to state. Positions are those of the reacting atom, its ligands and their bonded neighbours, or of the atoms around a vacancy, with the vacuum along +z.", "each": [{"state": "the starting surface", "formula": "Fe₆₀O₉₀", "bonded_neighbours_Å": {"Fe35": "O137 1.84, O134 1.89, O103 1.97, O101 1.98, O102 2.18"}, "bonds_that_tie_it_to_the_surface_Å": {"Fe35": [1.84, 1.89, 1.97, 1.98, 2.18]}, "bader_charges_e": {"Fe35": 1.76}, "moments_muB": {"cell": 0.0, "Fe35": -3.85, "sizes on the other Fe": "3.85 to 3.90"}, "gap_eV": {"r²SCAN+rVV10": 1.35, "HSE06-D3(BJ)": 3.24}, "band_edges_from_the_vacuum_eV": {"r²SCAN+rVV10": {"highest_filled": -5.79, "lowest_empty": -4.45}, "HSE06-D3(BJ)": {"highest_filled": -6.78, "lowest_empty": -3.55}}, "dipole_e_Å": 0.01, "positions_Å": "Fe35 8.18 10.28 15.08; O101 9.91 11.05 14.50; O102 9.13 8.40 14.50; O103 7.46 10.23 13.24; O134 6.82 9.03 15.50; O137 7.30 11.84 15.50"}, {"state": "SiCl₄", "formula": "SiCl₄", "bonded_neighbours_Å": {"Si1": "Cl3 2.02, Cl2 2.02, Cl5 2.02, Cl4 2.02"}, "bader_charges_e": {"Si1": 3.03, "Cl5": -0.76}}, {"state": "the surface with 1 Si in place of its Fe atom, and 1 Cl adsorbed", "formula": "Fe₅₉SiO₉₀Cl", "other_starts_relaxed_by_dft_lie_higher_by_eV": [0.01, 0.02, 0.05, 0.48], "bonded_neighbours_Å": {"Si150": "O136 1.70, O102 1.71, O133 1.73, O100 1.73, O101 1.87"}, "bonds_that_tie_it_to_the_surface_Å": {"Si150": [1.7, 1.71, 1.73, 1.73, 1.87]}, "ligands'_bonds_to_metal_atoms_Å": ["Cl: Cl151–Fe33 2.18"], "bader_charges_e": {"Si150": 3.29, "Cl151": -0.58}, "moments_muB": {"cell": 5.0, "Si150": 0.04, "Cl151": 0.27, "sizes on the other Fe": "3.85 to 3.94"}, "gap_eV": {"r²SCAN+rVV10": 1.3, "HSE06-D3(BJ)": 3.15}, "band_edges_from_the_vacuum_eV": {"r²SCAN+rVV10": {"highest_filled": -6.41, "lowest_empty": -5.11}, "HSE06-D3(BJ)": {"highest_filled": -7.48, "lowest_empty": -4.33}}, "dipole_e_Å": -0.45, "positions_Å": "Fe33 11.99 11.37 15.58; O100 9.68 10.97 14.48; O101 9.06 8.61 14.49; O102 7.47 10.23 13.20; O133 6.93 9.16 15.40; O136 7.39 11.62 15.33; Si150 8.15 10.21 14.77; Cl151 11.35 12.05 17.55"}, {"state": "FeCl₃", "formula": "FeCl₃", "other_starts_relaxed_by_dft_lie_higher_by_eV": [0.0], "bonded_neighbours_Å": {"Fe1": "Cl4 2.12, Cl2 2.12, Cl3 2.12"}, "bader_charges_e": {"Fe1": 1.51, "Cl2": -0.51, "Cl3": -0.51, "Cl4": -0.51}, "moments_muB": {"molecule": 5.0, "Fe1": 3.97, "Cl2": 0.34, "Cl3": 0.34, "Cl4": 0.34}, "homo_lumo_gap_eV": {"r²SCAN+rVV10": 1.75, "HSE06-D3(BJ)": 3.43}, "positions_Å": "Fe1 7.77 7.56 8.32; Cl2 7.30 9.53 8.97; Cl3 6.71 6.70 6.70; Cl4 9.30 6.46 9.30"}]}, "run_times": ["r²SCAN+rVV10 relaxation in our DFT code, with the learned potential PET-MAD choosing the steps, 9 runs (150 to 151 atoms): 288 to 1,919 s each on 16 vCPUs (AMD EPYC, Intel Xeon).", "r²SCAN+rVV10 single point in our DFT code, with a search for lower electronic states, 8 runs (150 to 151 atoms): 230 to 1,175 s each on 16 vCPUs (AMD EPYC, Intel Xeon).", "search for low forms with the learned potential PET-MAD and D3(BJ), 4 runs (151 to 152 atoms): 1,360 to 6,337 s each on 16 vCPUs (AMD EPYC, Intel Xeon).", "search for low forms with the learned potential PET-MAD and D3(BJ) (150 atoms): 2,858 s on 32 vCPUs (AMD EPYC).", "rev-vdW-DF2 single point in our DFT code, with a search for lower electronic states, 2 runs (150 to 151 atoms): 80 to 118 s each on 16 vCPUs (AMD EPYC).", "RPBE single point in our DFT code, with a search for lower electronic states, 2 runs (150 to 151 atoms): 80 to 112 s each on 16 vCPUs (AMD EPYC, Intel Xeon).", "HSE06-D3(BJ) single point in our DFT code, with a search for lower electronic states (150 atoms): 29 s on one H200.", "ωB97M-V single point in our DFT code, with a search for lower electronic states, 2 runs (150 to 151 atoms): 53 to 61 s each on one H100.", "search for a molecule's low forms with the learned potential OrbMol-v2, 2 runs (4 to 5 atoms): 13 to 22 s each on 8 vCPUs (AMD EPYC).", "r²SCAN+rVV10 relaxation of a molecule in our DFT code, with the learned potential OrbMol-v2 choosing the steps, 3 runs (4 to 5 atoms): 17 to 149 s each on 16 vCPUs (AMD EPYC, Intel Xeon).", "r²SCAN+rVV10 single point of a molecule in our DFT code, with a search for lower electronic states, 3 runs (4 to 5 atoms): 31 to 118 s each on 8 vCPUs (AMD EPYC, Intel Xeon).", "rev-vdW-DF2 single point of a molecule in our DFT code, with a search for lower electronic states, 2 runs (4 to 5 atoms): 20 to 64 s each on 8 vCPUs (AMD EPYC, Intel Xeon).", "RPBE single point of a molecule in our DFT code, with a search for lower electronic states, 2 runs (4 to 5 atoms): 10 to 37 s each on 8 vCPUs (AMD EPYC, Intel Xeon).", "HSE06-D3(BJ) single point of a molecule in our DFT code, with a search for lower electronic states (5 atoms): 25 s on 8 vCPUs (AMD EPYC).", "ωB97M-V single point of a molecule in our DFT code, with a search for lower electronic states (5 atoms): 87 s on 8 vCPUs (AMD EPYC).", "anneals by molecular dynamics, and relaxations with a learned potential, and not DFT (151 atoms): 120 s on one shared H100.", "HSE06-D3(BJ) single point in our DFT code, with a search for lower electronic states (151 atoms): 26 s on one H100.", "HSE06-D3(BJ) single point of a molecule in our DFT code, with a search for lower electronic states (4 atoms): 10 s on one H100.", "ωB97M-V single point of a molecule in our DFT code, with a search for lower electronic states (4 atoms): 17 s on one H100."]}